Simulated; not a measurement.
{"formula": "KY2Ti2O5S2", "space_group": "P4/mmm", "property": "magnetic moments under pressure", "method": {"name": "r²SCAN, from cells of slightly less and more volume with the shape and atoms relaxed, at 0 K", "program": "dft", "known_error": "In our tests of r²SCAN on three strongly magnetic metals, the net moment's fall with pressure was within 12% of the measured one in two of them, but three times too small in YFe₂, and in 29 crystals whose d ln m/d ln V was 1 or more, another meta-GGA found no magnetic order in half, and typically differed by a factor of two in the rest."}, "notes": ["The remaining notes are on the crystal's structure and ground state.", "Without a U, r²SCAN can turn an insulating oxide or halide with moments into a metal.", "r²SCAN can give a metal moments that are too large, or that the real one lacks, and can choose the wrong order."], "caution": "The crystal's structure or ground state is in some doubt; see the notes after the results.", "structure": {"cell": {"a": 3.704, "c": 14.878}, "sites": [["K", "1a", 0, 0, 0], ["Y", "2g", 0, 0, 0.242], ["Ti", "2h", 0.5, 0.5, 0.3787], ["O", "1d", 0.5, 0.5, 0.5], ["O", "4i", 0, 0.5, 0.3329], ["S", "2h", 0.5, 0.5, 0.1497]], "relaxed_in": "r²SCAN", "starting_structure": "a measured one from the Crystallography Open Database"}, "values": {"log_moment_slope_with_log_volume": 0.16, "hydrostatic_bulk_modulus_GPa": 77.8}, "ground_state": {"method": "r²SCAN", "program": "dft", "energy_above_hull_meV_per_atom": 47, "magnetic_order": "ferromagnetic", "kind_of_order_is_decided_in_this_method": false}, "notes_on_the_results": {"notes": ["With 2% less and more volume (steps of 0.02 in ln V), and the shape and atoms relaxed, in the same magnetic order, the pressure changes by +1.63 and −1.48 GPa, which is a bulk modulus of 77.8 GPa. Each 1% of volume changes a by 0.27% and c by 0.46%.", "The integral of the spin density's size, which is 0.10 μB per atom, changes by −0.33% when squeezed and by +0.32% when stretched, so d ln m/d ln V is 0.16. The net moment doesn't change.", "The remaining notes are on the crystal's structure and ground state.", "The magnetic order is undecided, since the lowest states are too close to rank with confidence.", "The Ti ions lie on a symmetry axis and, by a rough count from the net moment, may have their d level partly filled, and no run started from a Jahn–Teller distortion that alternates from ion to ion. So r²SCAN could have missed a gap that needs such a distortion, or an order of the orbitals or charges.", "The ground state's Fermi level lies about 0.5 eV above a gap of about 2.2 eV, with 1 electron between them for every 12 atoms."]}, "run_times": {"this_property": ["r²SCAN relaxation in a fixed cell, 5 runs (12 atoms, 484 k-points, spin-polarised): from 17 s (2 steps) to 35 s (5 steps) on 16 vCPUs (AMD EPYC), summing to 2.1 min."]}}